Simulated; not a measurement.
{"material": "A free film of polar orthorhombic (Pca2₁) ZrO2 with (001) faces, 6 layers of cations thick, at its crystal's own lattice, with 4 × (H2O taken up) on each face of the cell, with 1 × (H⁺ taken off on the polarisation's positive face and H⁺ added on its negative one) in the cell", "series": ["A free film of polar orthorhombic (Pca2₁) ZrO2 with (001) faces, 6 layers of cations thick, at its crystal's own lattice, with n × (H2O taken up) on each face of the cell, with 1 × (H⁺ taken off on the polarisation's positive face and H⁺ added on its negative one) in the cell. What changes is the number n.", "A free film of polar orthorhombic (Pca2₁) ZrO2 with (001) faces, 6 layers of cations thick, at its crystal's own lattice, with 4 × (H2O taken up) on each face of the cell. What changes is what cancels the polarisation's bound charge.", "A free film of a compound in the phase polar orthorhombic (Pca2₁) with (001) faces, 6 layers of cations thick, at its crystal's own lattice, with 4 × (H2O taken up) on each face of the cell, with 1 × (H⁺ taken off on the polarisation's positive face and H⁺ added on its negative one) in the cell. What changes is the compound."], "method": "Plane-wave PAW DFT in VASP 6.6.1, with static nuclei and a 600 eV cutoff, on a neutral periodic film of Zr12O32H16 with 14 Å of vacuum and a dipole correction. It was cut from the crystal's r²SCAN+rVV10 structure (indexed on a cell of 5.273, 5.062 and 5.085 Å at 90.0°, 90.0° and 90.0°), with a face of 5.062 × 5.273 Å at 90.0°. Energies are on a 2×2 k-mesh that is shifted off Γ. Levels are on a 2×2 one with Γ, which can miss a band's edge, and so are HSE06's energies, as differences from r²SCAN+rVV10's. One-shot HSE06 is HSE06's energy and levels on r²SCAN+rVV10's orbitals, without self-consistency. There is no vibrational energy, substrate or electrode. The learned potential PET-MAD, with an electrostatic term of ours, relaxed 1644 arrangements of a face on 1 cut of the crystal, with the inside held, and then 48 whole films. It also relaxed 1 start made from the forms that like films take at another thickness or strain, in a smaller cell or in a like compound. With steps from PET-MAD, r²SCAN+rVV10 relaxed 6 structures, and this is the lowest that keeps the phase. The others ended +0.01, +0.01, +0.02, +0.05 and +0.06 eV from it. No larger cell was searched, and no other phase unless this film or a like one fell into it. Every atom was free, with no symmetry. The other functionals' values are single points on that structure and on its crystal's. By our own marks, a film keeps its phase if at most a twentieth of its middle layers' bonds break, as few are new, and as vectors they lie within 0.35 Å of the crystal's on average. A bond that moves by over 1.2 Å counts as broken.", "known_errors": ["We have no measured energy for this sort of ending.", "The crystals' ionisation energies in HSE06, one-shot or self-consistent, against 9 from photoemission on oxides and GaN: 7% off on average (our mark is 10%), and 3 are too large in size; the changes between them are 71% off (mark 50%), and 24 of 27 go the right way. This missed our marks.", "A search with twice the effort, from another seed, found a lower form, by over 0.02 J/m², in 3 of 34 films with an ending or moved ions that keep their phase. The largest gain was 0.09 J/m², or 8% of their mean surface energy.", "The records give the forms so found, but a film with no such start may have missed as much.", "With hydrogen on the faces, the levels depend on which of several nearly tied arrangements is lowest. In 33 of our first 94 watered films with several forms, those within 0.1 eV of each other differed by over 0.5 eV in the vacuum's step, and by up to 1.9 eV, or 30% of an ionisation energy.", "In PBEsol, Quantum ESPRESSO's energies for each area differ from VASP's by 1.1% on average, in 82 of our bare films.", "On average over the 319 of our bare ZrO2 films that had both, one-shot HSE06 differs from self-consistent HSE06 by 0.2% in the energy for each area, +0.05 eV (+0.6%) in the ionisation energy and +0.12 eV (+2.4%) in the gap."], "doubts": ["Some of these results are doubtful; see the notes after them."], "thickness_at_the_crystal's_density_nm": 1.53, "r²SCAN+rVV10_phase": "Of the 42 bonds that its middle has as cut, it has broken 0, and it has made 0 new. As vectors they lie 0.03 Å from the crystal's. The coordination there is 6.8. So it keeps its phase.", "energies": {"about": "The film's energy over that of its crystal and the gases, for the area of its two faces, so it's their mean. The cell takes up 8 H2O, as free molecules at 0 K.", "surface_energy_J_per_m2": {"r²SCAN+rVV10": -1.06, "r²SCAN": -0.972, "PBEsol": -1.1, "LDA": -1.749, "one-shot HSE06": -0.708, "HSE06": -0.721}, "the_compound's_usual_phase": "monoclinic (P2₁/c)", "the_film's_energy_over_that_phase's_crystal_and_the_gases_meV_per_cation": {"r²SCAN+rVV10": -259.5, "r²SCAN": -219.9, "PBEsol": -253.2, "LDA": -445.6, "one-shot HSE06": -134.2, "HSE06": -137.5}, "its_own_crystal's_part_of_that_meV_per_cation": {"r²SCAN+rVV10": 34.8, "r²SCAN": 50.0, "PBEsol": 52.3, "LDA": 40.1, "one-shot HSE06": 62.4, "HSE06": 62.7}, "coverage": "14.98 × (H2O taken up) per nm²", "energy_of_the_change_from_the_bare_film_eV": {"for": "the whole cell", "r²SCAN+rVV10": -9.269, "r²SCAN": -7.99, "PBEsol": -8.242, "LDA": -11.483, "one-shot HSE06": -6.612, "HSE06": -6.653, "methods_agree_on_the_sign": "yes"}}, "r²SCAN+rVV10_stress": {"about": "The film's stress beyond its crystal's, as the mean of its two faces. It's positive where a face would shrink, and x is along the cell's first axis.", "surface_stress_N_per_m": {"xx": 0.37, "yy": -0.98, "xy": 0.43}}, "r²SCAN+rVV10_polarisation": {"the_crystal's_bound_charge_by_formal_charges": "0.91 e on each face of the cell (55 μC/cm²), positive on the bottom", "opposite_charge_of_the_moved_ions_e": 1, "cations'_mean_shift_against_the_anions_along_x_y_and_the_normal_A": {"in_the_crystal": [0.0, 0.0, -0.289], "in_the_film's_middle": [0.002, -0.001, -0.315]}, "about_that_shift": "The film's is the crystal's, plus the mean change in each middle cation's offset from the centre of the 8 anions that are its nearest in the unstrained crystal.", "that_shift_in_the_middle_along_the_crystal's_as_percent_of_it": 109}, "levels_eV": {"the_top's_vacuum_over_the_bottom's": {"r²SCAN+rVV10": 0.27, "r²SCAN": 0.27, "PBEsol": 0.27, "LDA": 0.27, "HSE06": 0.15}, "about_the_edges": "Against the vacuum beside each face. The film's own edges are its last filled and first empty levels, wherever in the film they lie. The crystal's edges are those of the bulk, placed by the mean potential at the middle layers' cations, so they leave out surface states and confinement.", "the_film's_own_edges": {"r²SCAN+rVV10": {"top": {"ionisation_energy": 6.85, "electron_affinity": 2.43}, "bottom": {"ionisation_energy": 6.59, "electron_affinity": 2.17}, "gap": 4.42}, "one-shot HSE06": {"top": {"ionisation_energy": 7.6, "electron_affinity": 1.95}, "bottom": {"ionisation_energy": 7.34, "electron_affinity": 1.69}, "gap": 5.65}, "HSE06": {"top": {"ionisation_energy": 7.53, "electron_affinity": 2.02}, "bottom": {"ionisation_energy": 7.38, "electron_affinity": 1.87}, "gap": 5.51}}, "the_crystal's_edges": {"r²SCAN+rVV10": {"top": {"ionisation_energy": 6.82, "electron_affinity": 2.44}, "bottom": {"ionisation_energy": 6.56, "electron_affinity": 2.18}, "gap": 4.38}, "one-shot HSE06": {"top": {"ionisation_energy": 7.57, "electron_affinity": 1.96}, "bottom": {"ionisation_energy": 7.31, "electron_affinity": 1.7}, "gap": 5.61}, "HSE06": {"top": {"ionisation_energy": 7.53, "electron_affinity": 2.02}, "bottom": {"ionisation_energy": 7.38, "electron_affinity": 1.87}, "gap": 5.51}}}, "r²SCAN+rVV10_structure": {"about": "Coordinations are Hoppe's effective ones, with their weighted bond lengths. An anion's charge is Bader's, with its hydrogens'. A face's anions are those down to 1.2 Å under its outer layer of cations.", "space_group_within_0.05_A": "P1", "its_cut_leaves_two_like_faces": false, "the_crystal": {"coordination": 6.8, "bond_A": 2.148, "bader_charge_e": 2.68, "anions": ["4 O on 3 cations at 2.12 Å, -1.33 e", "4 O on 4 cations at 2.19 Å, -1.35 e"]}, "layers_of_cations_from_the_top": {"coordination": [6.8, 6.7, 6.8, 6.8, 6.8, 6.7], "bond_A": [2.145, 2.15, 2.148, 2.149, 2.15, 2.147], "bader_charge_e": [2.69, 2.68, 2.68, 2.68, 2.68, 2.68]}, "spacings_between_them_A": [2.521, 2.543, 2.537, 2.529, 2.536], "their_changes_from_the_crystal's_percent": [-0.8, 0.0, -0.2, -0.5, -0.3], "each_face's_anions_and_any_foreign_ones_inside": {"top": ["2 O on 3 cations at 2.12 Å, -1.33 e", "1 OH on 1 cation at 2.17 Å, -0.69 e", "2 OH on 2 cations at 2.17 Å, -0.69 e", "2 OH2 on 0 cations, +0.01 e", "1 OH2 on 1 cation at 2.31 Å, -0.03 e"], "bottom": ["1 O on 2 cations at 2.02 Å, -1.29 e", "3 OH on 2 cations at 2.19 Å, -0.69 e", "2 OH2 on 0 cations, +0.00 e"]}, "cell_A": [[5.062, 0.0, 0.0], [0.0, 5.273, 0.0], [0.0, 0.0, 34.9]], "fractional_positions": {"H": "0.4533 0.5882 0.8001; 0.4766 0.0993 0.7984; 0.7373 0.9911 0.7835; 0.2253 0.4868 0.7749; 0.4974 0.3187 0.7436; 0.4987 0.8215 0.7431; 0.0142 0.8532 0.7373; 0.1391 0.1305 0.7321; 0.8671 0.5319 0.7313; 0.7946 0.9915 0.2887; 0.2889 0.4010 0.2807; 0.5229 0.7546 0.2545; 0.5619 0.2421 0.2355; 0.8269 0.2289 0.2132; 0.5243 0.5853 0.2003; 0.5213 0.8854 0.1999", "O": "0.5643 0.9390 0.7925; 0.3733 0.4313 0.7913; 0.9679 0.0468 0.7356; 0.0500 0.5821 0.7340; 0.4692 0.2673 0.7171; 0.5281 0.7701 0.7166; 0.9281 0.3609 0.6618; 0.0619 0.8615 0.6605; 0.4529 0.2373 0.6452; 0.5386 0.7385 0.6451; 0.9227 0.1324 0.5889; 0.0685 0.6314 0.5887; 0.4570 0.2682 0.5724; 0.5352 0.7677 0.5723; 0.9216 0.3716 0.5166; 0.0694 0.8708 0.5164; 0.4553 0.2346 0.4993; 0.5357 0.7351 0.4993; 0.9199 0.1289 0.4447; 0.0718 0.6281 0.4440; 0.5378 0.7647 0.4265; 0.4555 0.2660 0.4264; 0.0824 0.8802 0.3734; 0.9192 0.3739 0.3725; 0.5462 0.7381 0.3535; 0.4607 0.2345 0.3533; 0.0821 0.6248 0.3055; 0.9166 0.1231 0.2993; 0.5732 0.7774 0.2820; 0.4306 0.2727 0.2799; 0.4338 0.7352 0.2099; 0.6386 0.2345 0.2093", "Zr": "0.2668 0.5349 0.6808; 0.7224 0.0309 0.6800; 0.7313 0.4697 0.6083; 0.2602 0.9695 0.6080; 0.2638 0.5318 0.5353; 0.7280 0.0323 0.5353; 0.7288 0.4696 0.4627; 0.2640 0.9680 0.4625; 0.7327 0.0333 0.3907; 0.2644 0.5323 0.3896; 0.2742 0.9561 0.3175; 0.7322 0.4697 0.3175"}}, "notes_on_the_results": {"doubts": ["Some of its molecules are on no cation, and can turn at little cost, so its levels and the vacuum's step are those of just one of many nearly tied arrangements.", "The bare film leaves this phase, so the energy of the change from it includes that, and is only rough. "]}, "run_times": ["a crystal's r²SCAN+rVV10 relaxation in VASP, with steps from PET-MAD, 2 runs (12 atoms): 274 to 1,361 s each on 16 vCPUs (AMD EPYC).", "a search of the faces with the learned potential PET-MAD, 5 runs (36 to 60 atoms): 276 to 1,279 s each on 16 vCPUs (AMD EPYC, Intel Xeon).", "a film's r²SCAN+rVV10 relaxation in VASP, with steps from PET-MAD, 18 runs (36 to 60 atoms): 541 to 2,523 s each on 16 vCPUs (AMD EPYC, Intel Xeon).", "relaxations with the learned potential PET-MAD, 3 runs (36 to 60 atoms): 47 to 82 s each on 8 vCPUs (AMD EPYC).", "a film's single points in VASP, in r²SCAN+rVV10, r²SCAN, PBEsol and the LDA, with Bader's charges by critic2, 2 runs (36 to 60 atoms): 558 to 1,408 s each on 16 vCPUs (AMD EPYC).", "a film's one-shot HSE06 single point in VASP, after one in r²SCAN+rVV10, 2 runs (36 to 60 atoms): 393 to 576 s each on 16 vCPUs (AMD EPYC, Intel Xeon).", "a film's HSE06 single point in VASP, after one in r²SCAN+rVV10, 2 runs (36 to 60 atoms): 1,813 to 4,037 s each on 32 vCPUs (AMD EPYC, Intel Xeon).", "a crystal's single points in VASP, in r²SCAN+rVV10, r²SCAN, PBEsol and the LDA, with Bader's charges by critic2 (12 atoms): 222 s on 8 vCPUs (AMD EPYC).", "a crystal's one-shot HSE06 single point in VASP, after one in r²SCAN+rVV10, 3 runs (12 atoms): 152 to 197 s each on 8 vCPUs (AMD EPYC).", "a crystal's HSE06 single point in VASP, after one in r²SCAN+rVV10 (12 atoms): 718 s on 16 vCPUs (AMD EPYC).", "a crystal's single points in VASP, in r²SCAN+rVV10, r²SCAN, PBEsol and the LDA, with Bader's charges by critic2, 2 runs (12 atoms): 179 to 240 s each on 16 vCPUs (AMD EPYC).", "a crystal's HSE06 single point in VASP, after one in r²SCAN+rVV10, 2 runs (12 atoms): 1,148 to 1,197 s each on 32 vCPUs (AMD EPYC).", "a molecule's r²SCAN+rVV10 relaxation in VASP, and its single points in the other functionals (3 atoms): 457 s on 16 vCPUs (AMD EPYC)."]}